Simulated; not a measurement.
{"formula": "Ti3AlC2", "space_group": "P6_3/mmc", "property": "a first look at the mean thermal expansion and, from orthorhombic up, each axis's", "method": {"name": "quasi-harmonic phonons in a learned potential, starting from the crystal as relaxed in r²SCAN", "program": "the learned potential PET-OMat", "settings": {"potential": "PET-OMat"}, "run_in": "PET-OMat", "by_quantity": ["bulk modulus: PET-OMat, Reuss's bound at 300 K, on a structure that the potential relaxed and DFT didn't", "Grüneisen parameter: PET-OMat, quasi-harmonic to first order, on a structure that the potential relaxed and DFT didn't, at 300 K", "heat capacity: PET-OMat, quasi-harmonic to first order, at constant pressure, on a structure that the potential relaxed and DFT didn't, at 300 K", "linear thermal expansion: PET-OMat, quasi-harmonic to first order, on a structure that the potential relaxed and DFT didn't, at 300 K; a mean over directions", "mean linear thermal expansion: PET-OMat, quasi-harmonic to first order, on a structure that the potential relaxed and DFT didn't; a mean over directions"], "in_general": "The potential, not DFT, relaxes the crystal, whose phonons are calculated with it pulled and pushed. Grüneisen's relation gives the expansion, at the volume of 0 K. A potential's phonons can change erratically with strain. Which axis expands most is often wrong. The potential gives the forces and stresses. Our own scripts relax the crystal and take its compliance and force constants by finite differences, phonopy interpolates those, and the scripts sum over the modes.", "caveats": ["This first-order formula was chosen here over the full quasi-harmonic one because it matched measured expansions better, and this crystal may have been among those compared."]}, "values": {"mean_linear_thermal_expansion_at_300_K_by_a_learned_potential_in_10⁻⁶/K": 7.5, "mean_linear_thermal_expansion_from_300_to_1000_K_by_a_learned_potential_in_10⁻⁶/K": 8.9, "mean_Grüneisen_parameter_at_300_K_by_a_learned_potential": 1.38, "thermal_pressure_coefficient_at_300_K_by_a_learned_potential_in_MPa/K": 3.35, "Reuss_bulk_modulus_at_300_K_by_a_learned_potential_in_GPa": "147.1 (and 153.3 at 0 K without vibrations)", "heat_capacity_at_constant_pressure_at_300_K_by_a_learned_potential_in_J/(K·mol_of_atoms)": 19.1, "thermal_expansion_along_a_at_300_K_by_a_learned_potential_in_10⁻⁶/K": 7.8, "thermal_expansion_along_b_at_300_K_by_a_learned_potential_in_10⁻⁶/K": 7.8, "thermal_expansion_along_c_at_300_K_by_a_learned_potential_in_10⁻⁶/K": 6.9}, "structure": {"cell": {"a": 3.069, "c": 18.631}, "sites": [["Ti", "2a", 0, 0, 0], ["Ti", "4f", "1/3", "2/3", 0.1271], ["Al", "2b", 0, 0, 0.25], ["C", "4f", "1/3", "2/3", 0.5694]], "relaxed_in": "r²SCAN", "starting_structure": "a calculated one from the Materials Project"}, "notes_on_the_results": {"notes": ["Thermal expansion, quasi-harmonic to first order, in the learned potential PET-OMat, which learned PBE. The potential itself relaxed the crystal, to 12.77 Å³ per atom, and every value here is for that structure, which DFT didn't relax. The phonons are on a dense mesh, with the crystal pulled and pushed a little. The axes are those of its cell in P6_3/mmc, with a = 3.08 and c = 18.68 Å. The values along them are very unsure: the length of our pulls alone can part two equivalent directions by 10 × 10⁻⁶/K, as it did when hcp Zr was treated as orthorhombic. It leaves out electrons, spins, defects, melting and other changes of phase, and any anharmonicity beyond the modes' shift with strain.", "At 300 K the mean linear coefficient is 7.5 × 10⁻⁶/K: 7.8 across c and 6.9 along c. The mean coefficient is 2.8 at 100 K, 5.9 at 200 K, 8.3 at 400 K, 8.7 at 500 K, 9.1 at 700 K, 9.4 at 1000 K and 9.5 at 1300 K, and averages 8.9 from 300 to 1000 K. The modes and the stiffness are kept as at 0 K, so a real crystal's coefficient usually rises further when hot.", "At 300 K the coefficient is the mean Grüneisen parameter, 1.38, times the heat capacity, 2.44 J/(K cm³), over three times the bulk modulus, 149.2 GPa by Reuss's bound, all at the volume that zero-point motion gives at 0 K. The first two multiply to the thermal pressure coefficient, by which the pressure rises at fixed volume: 3.35 MPa/K.", "The lowest third of the modes, at 197 cm⁻¹ on average and with 57% of their kinetic energy on Ti, have a Grüneisen parameter of 1.45, and add 3.2 × 10⁻⁶/K to the mean coefficient. For the middle third (310 cm⁻¹, 86% on Ti) those are 1.47 and 2.9, and for the highest (611 cm⁻¹, 93% on C) 1.09 and 1.3.", "If the cell were held, the thermal pressure would grow by 3.53 across c and 3.05 along c, in MPa/K. The compliances that turn that into strain, at the volume of 0 K, are S₁₁ + S₁₂ = 2.73, S₁₃ = −0.61 and S₃₃ = 3.68 per TPa.", "Zero-point motion changes the static crystal's volume by +0.72%, and warming to 300 K by a further +0.37%. That takes the bulk modulus from the static crystal's 153.3 GPa to 147.1. The heat capacity at 300 K is 18.9 J/(K·mol of atoms) at constant volume, and 19.1 at constant pressure."], "on_the_method": {"caveats": ["The phonons are on a dense mesh, with the crystal pulled and pushed a little. The axes are those of its cell in P6_3/mmc, with a = 3.08 and c = 18.68 Å. The values along them are very unsure: the length of our pulls alone can part two equivalent directions by 10 × 10⁻⁶/K, as it did when hcp Zr was treated as orthorhombic. It leaves out electrons, spins, defects, melting and other changes of phase, and any anharmonicity beyond the modes' shift with strain."]}}, "run_times": {"this_calculation": ["The learned potential PET-OMat, relaxation (12 atoms): 11 s on 4 vCPUs (Intel Xeon).", "The learned potential PET-OMat, relaxation, and quasi-harmonic phonons in supercells (12-atom unit cell): 3.0 min on 4 vCPUs (Intel Xeon).", "Together these used 13 vCPU-minutes."]}}